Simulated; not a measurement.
{"material": "amorphous Zr₀.₉Al₀.₁O₁.₉₅ on AlGaAs₂", "family": "amorphous insulators on silicon, germanium and other cubic channels", "design": {"channel": "AlGaAs2", "host": "Zr", "guest": "Al", "share": 0.1, "nitrogen": 0}, "what": "one cell of amorphous Zr₀.₉Al₀.₁O₁.₉₅", "formula": "Al4Zr31O68", "method": "Quenched from the melt with the learned potential PET-MAD, which also gave the vibrations, and relaxed with its cell in r²SCAN (our DFT code). The gap with vibrations is from one snapshot, so its difference from the gap at rest is noisy. A gap is at Γ. It passes over one filled level for every 20 anions, and up to as many empty ones that are spread over fewer than ten atoms. The optical permittivity is from r²SCAN in VASP.", "check_against_measurements": {"summary": "This method failed its check, against internal photoemission from one group on 12 channels and photoemission from seven groups on silicon. Between channels, a change in the insulator's conduction edge over the channel's valence edge was 0.68 eV off (root mean square), where 0.5 was allowed and predicting no change gives 0.70. A change of insulator was 0.69 eV off for electrons, against 0.64, and 0.87 for holes, against 0.92. Without silica, both were about twice as far off as predicting no change. Against internal photoemission, the conduction edges of insulators other than silica lay 0.5 eV too low on silicon, on average, and 0.5 eV too high on germanium. Barriers for holes were 0.7 eV too high on average, and Al₂O₃'s and HfO₂'s on silicon 0.9 to 2.3 eV too high. Nine of the alloy channels weren't compared, SiGe among them. The channel's gap, which the barrier for electrons subtracts, is unchecked, as are the density, the permittivity and the bonds.", "properties": {}}, "caveats": ["By our own rule, a cell is partly crystallised if its cations' strongest Bragg peak is over half a perfect crystal's. Glassy ones have 0.15 to 0.4 of it, and some lie between.", "The hybrid's gaps of these glasses can miss those of real films by about 2 eV either way. Silica's is 9.9 eV against a measured 8.9 (Afanas'ev and Stesmans, 2000)."], "quench_ps": 13.8, "partly_crystallised": false, "density_g_cm3": 4.949, "optical_permittivity_zz": 4.291, "gap_ev": {"r2scan": 4.266, "hse06": 5.339, "dielectric_dependent_pbe0": 5.947, "dielectric_dependent_pbe0_with_vibrations": 5.422}, "cations": {"Al": {"anions_around": 4.75, "median_bond_angstrom": 1.832}, "Zr": {"anions_around": 6.258, "median_bond_angstrom": 2.121}}, "largest_force_left_ev_angstrom": 0.035, "structure_from_learned_potential": {"lattice_angstrom": [[11.06, 0.0, 0.0], [0.0, 11.06, 0.0], [0.0, 0.0, 11.06]], "sites_fractional": [["O", 0.2611, 0.7683, 0.4222], ["Zr", 0.2621, 0.9602, 0.2316], ["Zr", 0.6642, 0.7567, 0.5561], ["Zr", 0.0701, 0.5028, 0.9324], ["O", 0.5528, 0.7258, 0.0433], ["O", 0.003, 0.6188, 0.5476], ["O", 0.287, 0.0098, 0.5953], ["Zr", 0.9772, 0.0335, 0.7045], ["Zr", 0.4548, 0.9605, 0.5523], ["Zr", 0.0181, 0.754, 0.1627], ["O", 0.1466, 0.0171, 0.3604], ["O", 0.9408, 0.3778, 0.5408], ["Zr", 0.1577, 0.2794, 0.7783], ["Zr", 0.4801, 0.1358, 0.3225], ["O", 0.9948, 0.3765, 0.7883], ["O", 0.6404, 0.9357, 0.6229], ["O", 0.8388, 0.6614, 0.2217], ["O", 0.3753, 0.5758, 0.5903], ["Zr", 0.6337, 0.685, 0.21], ["O", 0.4516, 0.4799, 0.3366], ["Zr", 0.5443, 0.4571, 0.973], ["Al", 0.2797, 0.0286, 0.7589], ["O", 0.7278, 0.2714, 0.4435], ["O", 0.1176, 0.1466, 0.652], ["O", 0.6431, 0.865, 0.894], ["O", 0.8121, 0.4745, 0.3596], ["O", 0.3919, 0.8993, 0.0839], ["Zr", 0.9124, 0.2959, 0.3787], ["O", 0.5562, 0.4158, 0.5435], ["Zr", 0.5721, 0.9264, 0.0721], ["O", 0.0296, 0.9158, 0.5482], ["O", 0.7572, 0.1239, 0.738], ["Zr", 0.8477, 0.2779, 0.8718], ["O", 0.7873, 0.3105, 0.2098], ["O", 0.4157, 0.708, 0.8767], ["O", 0.4923, 0.7893, 0.5014], ["O", 0.5932, 0.0838, 0.9672], ["Zr", 0.3108, 0.6073, 0.7632], ["O", 0.2017, 0.7902, 0.1673], ["O", 0.2045, 0.4677, 0.7922], ["O", 0.829, 0.1474, 0.0281], ["O", 0.0133, 0.5874, 0.0882], ["Zr", 0.723, 0.118, 0.5406], ["O", 0.9192, 0.8753, 0.768], ["O", 0.671, 0.3218, 0.9541], ["O", 0.2371, 0.4924, 0.4106], ["Al", 0.4106, 0.4034, 0.1928], ["O", 0.3474, 0.2393, 0.4138], ["O", 0.661, 0.5082, 0.1469], ["Al", 0.5811, 0.7161, 0.8768], ["O", 0.9377, 0.1292, 0.2772], ["O", 0.0083, 0.8613, 0.0113], ["Zr", 0.3625, 0.4004, 0.5151], ["O", 0.1879, 0.7278, 0.6958], ["O", 0.1463, 0.9484, 0.7946], ["O", 0.7472, 0.0128, 0.4043], ["O", 0.9034, 0.407, 0.9929], ["O", 0.4422, 0.3071, 0.0501], ["O", 0.987, 0.1555, 0.8443], ["Zr", 0.6367, 0.4214, 0.3714], ["O", 0.1973, 0.6604, 0.9416], ["O", 0.5451, 0.3022, 0.2517], ["O", 0.9835, 0.6158, 0.8144], ["O", 0.353, 0.1181, 0.1891], ["O", 0.2755, 0.1548, 0.8626], ["Zr", 0.353, 0.7129, 0.0616], ["Zr", 0.9217, 0.9682, 0.3951], ["Zr", 0.1182, 0.762, 0.526], ["Zr", 0.3962, 0.657, 0.4063], ["O", 0.1033, 0.2708, 0.4017], ["O", 0.6332, 0.6341, 0.3946], ["Zr", 0.8595, 0.4788, 0.1571], ["Zr", 0.9661, 0.0537, 0.1109], ["O", 0.4426, 0.9956, 0.752], ["Zr", 0.9178, 0.497, 0.6661], ["O", 0.9105, 0.1109, 0.5344], ["Zr", 0.6184, 0.0149, 0.803], ["O", 0.7658, 0.5923, 0.5898], ["O", 0.0071, 0.4204, 0.2623], ["Zr", 0.0585, 0.7932, 0.8461], ["O", 0.1528, 0.3301, 0.9699], ["O", 0.3955, 0.9774, 0.3687], ["Zr", 0.2009, 0.1444, 0.4856], ["O", 0.4695, 0.4639, 0.8025], ["O", 0.5353, 0.1173, 0.5053], ["O", 0.2582, 0.3525, 0.1958], ["O", 0.6581, 0.5732, 0.8879], ["O", 0.5913, 0.6925, 0.7111], ["O", 0.7663, 0.3988, 0.7399], ["Zr", 0.6225, 0.5036, 0.7017], ["O", 0.681, 0.8528, 0.1906], ["O", 0.023, 0.7448, 0.354], ["O", 0.1468, 0.0766, 0.1036], ["Zr", 0.667, 0.2165, 0.1051], ["Zr", 0.8763, 0.6427, 0.4121], ["Al", 0.1577, 0.3935, 0.3124], ["O", 0.5991, 0.0723, 0.1973], ["O", 0.9291, 0.9116, 0.2169], ["O", 0.4076, 0.5308, 0.085], ["O", 0.2751, 0.3009, 0.6311], ["O", 0.8163, 0.8042, 0.4655], ["O", 0.4425, 0.713, 0.2422], ["Zr", 0.2726, 0.2166, 0.0477]]}, "structure_after_r2scan": {"lattice_angstrom": [[10.956, -0.115, -0.189], [-0.115, 11.208, -0.247], [-0.189, -0.247, 11.004]], "sites_fractional": [["O", 0.2616, 0.7678, 0.4337], ["Zr", 0.2674, 0.9676, 0.2213], ["Zr", 0.6674, 0.7597, 0.5663], ["Zr", 0.0703, 0.5021, 0.9338], ["O", 0.5566, 0.7268, 0.0484], ["O", 0.9992, 0.6217, 0.5494], ["O", 0.2866, 0.004, 0.5781], ["Zr", 0.9889, 0.021, 0.7035], ["Zr", 0.4551, 0.9562, 0.5438], ["Zr", 0.0184, 0.7549, 0.1683], ["O", 0.1606, 0.0252, 0.3504], ["O", 0.9455, 0.3726, 0.5377], ["Zr", 0.1571, 0.2837, 0.7766], ["Zr", 0.4933, 0.1369, 0.3269], ["O", 0.9931, 0.3766, 0.7861], ["O", 0.6385, 0.9341, 0.6315], ["O", 0.8347, 0.6605, 0.2195], ["O", 0.3809, 0.5767, 0.591], ["Zr", 0.6345, 0.6847, 0.2138], ["O", 0.4548, 0.48, 0.3372], ["Zr", 0.5438, 0.4543, 0.9703], ["Al", 0.272, 0.0369, 0.7433], ["O", 0.727, 0.2728, 0.4387], ["O", 0.136, 0.1332, 0.6583], ["O", 0.6418, 0.8689, 0.9028], ["O", 0.8174, 0.4738, 0.3577], ["O", 0.3962, 0.8939, 0.0849], ["Zr", 0.9134, 0.2991, 0.3679], ["O", 0.5578, 0.4145, 0.5445], ["Zr", 0.577, 0.9257, 0.0802], ["O", 0.0298, 0.9218, 0.5351], ["O", 0.7254, 0.1447, 0.749], ["Zr", 0.8419, 0.2775, 0.8629], ["O", 0.7925, 0.3107, 0.201], ["O", 0.4176, 0.7057, 0.8786], ["O", 0.4983, 0.7835, 0.4981], ["O", 0.5769, 0.0818, 0.9745], ["Zr", 0.3089, 0.6077, 0.7602], ["O", 0.2034, 0.7928, 0.1698], ["O", 0.2014, 0.4702, 0.79], ["O", 0.8263, 0.1368, 0.0273], ["O", 0.0133, 0.5889, 0.0903], ["Zr", 0.7178, 0.1386, 0.5542], ["O", 0.9237, 0.865, 0.7595], ["O", 0.6702, 0.3203, 0.9496], ["O", 0.2411, 0.4928, 0.4074], ["Al", 0.4166, 0.4032, 0.1896], ["O", 0.3537, 0.2376, 0.4134], ["O", 0.6578, 0.5049, 0.1446], ["Al", 0.5844, 0.7172, 0.883], ["O", 0.9246, 0.1243, 0.2863], ["O", 0.0065, 0.8602, 0.014], ["Zr", 0.3651, 0.4008, 0.5145], ["O", 0.1861, 0.7252, 0.6982], ["O", 0.1497, 0.9447, 0.7911], ["O", 0.7243, 0.0191, 0.4176], ["O", 0.9052, 0.4056, 0.9904], ["O", 0.4483, 0.3063, 0.0487], ["O", 0.9795, 0.1578, 0.8302], ["Zr", 0.6386, 0.4256, 0.3766], ["O", 0.1981, 0.661, 0.9441], ["O", 0.5479, 0.3019, 0.2534], ["O", 0.9837, 0.6143, 0.8168], ["O", 0.3639, 0.1203, 0.1826], ["O", 0.2761, 0.1594, 0.8592], ["Zr", 0.3541, 0.7096, 0.0641], ["Zr", 0.8938, 0.972, 0.4001], ["Zr", 0.1149, 0.7672, 0.5275], ["Zr", 0.3879, 0.6525, 0.4067], ["O", 0.1058, 0.2698, 0.3925], ["O", 0.6484, 0.6312, 0.3957], ["Zr", 0.8588, 0.4786, 0.1531], ["Zr", 0.9602, 0.0482, 0.1158], ["O", 0.4343, 0.9964, 0.7459], ["Zr", 0.9208, 0.4966, 0.6619], ["O", 0.9002, 0.1038, 0.555], ["Zr", 0.6073, 0.0157, 0.8086], ["O", 0.7668, 0.592, 0.5938], ["O", 0.0098, 0.4184, 0.2561], ["Zr", 0.0605, 0.7897, 0.8486], ["O", 0.1586, 0.3344, 0.9659], ["O", 0.41, 0.9752, 0.3566], ["Zr", 0.2047, 0.1496, 0.4826], ["O", 0.47, 0.4622, 0.7965], ["O", 0.5305, 0.1198, 0.5175], ["O", 0.2629, 0.3491, 0.1936], ["O", 0.6596, 0.5749, 0.8929], ["O", 0.5971, 0.6949, 0.7181], ["O", 0.767, 0.4007, 0.7347], ["Zr", 0.626, 0.5093, 0.7061], ["O", 0.6773, 0.8537, 0.2103], ["O", 0.0253, 0.7306, 0.3546], ["O", 0.1413, 0.0829, 0.0992], ["Zr", 0.6603, 0.2175, 0.0996], ["Zr", 0.8697, 0.6446, 0.4123], ["Al", 0.1602, 0.3901, 0.3066], ["O", 0.6112, 0.0769, 0.2012], ["O", 0.9288, 0.9089, 0.2245], ["O", 0.4076, 0.5268, 0.0807], ["O", 0.2661, 0.3076, 0.6226], ["O", 0.8149, 0.8081, 0.4699], ["O", 0.4404, 0.7049, 0.2459], ["Zr", 0.272, 0.2146, 0.0449]]}, "run_times": ["r²SCAN and HSE06 on the channel's crystal in our DFT code (8 atoms): 41 s on 16 vCPUs (AMD EPYC).", "melt, quench and vibrations of the glass with PET-MAD, 6 runs (103 atoms): 2,084 to 2,220 s each on 4 vCPUs (AMD EPYC).", "r²SCAN relaxation of the glass in our DFT code, 6 runs (103 atoms): 127 to 911 s each on 16 vCPUs (AMD EPYC, Intel Xeon).", "levels of the glass in our DFT code, once with HSE06 and twice with dielectric-dependent PBE0, 6 runs (103 atoms): 203 to 425 s each on 16 vCPUs (AMD EPYC, Intel Xeon).", "melt and quench of the insulator on the channel with PET-MAD, 10 runs (227 atoms): 588 to 1,374 s each on 16 vCPUs (AMD EPYC, Intel Xeon).", "r²SCAN relaxation of the stack in our DFT code, 10 runs (227 atoms): 173 to 424 s each on 16 vCPUs (AMD EPYC, Intel Xeon)."]}